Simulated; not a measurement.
{"formula": "C16H8O10V2", "space_group": "I4_122", "property": "electronic permittivity and Born charges", "method": {"name": "HSE06 perturbation theory, with the ions held, on the structure from r²SCAN+rVV10, in its magnetic order", "program": "dft", "known_error": "In our tests of HSE06 on 15 magnetic insulators, beside four in which it gave no value or didn't finish, the electronic permittivity was typically 6% from the measured one, and no crystal's mean error was much over 10%, except in two compounds of Eu, whose values were 20 and 51% too high, but no tested crystal was molecular or hydrogen-bonded."}, "notes": ["The indices and the reflectance, at normal incidence, hold well below the gap and above the vibrations, and the polarisability is by Clausius and Mossotti's relation. A single permittivity is a mean over directions, and the single index and the reflectance follow from the mean electronic permittivity. The principal indices are listed lowest first, and the birefringence is their spread.", "Tensors have x along a and y in the plane of a and b, and a Born tensor is that of the atom at its site's listed position, with a row for each direction of the field. An element's sites are numbered in the structure's order.", "The structure's stability wasn't tested in HSE06.", "The remaining notes are on the crystal's structure and ground state.", "Without a U, the gap in r²SCAN+rVV10 of a compound with moments on an open d shell can be several times too narrow.", "r²SCAN+rVV10 can choose the wrong magnetic order, or give one to a crystal that really has none."], "caution": "Some of these results are doubtful; see the notes after them.", "structure": {"cell": {"a": 15.106, "c": 12.076}, "sites": [["V", "8e", 0.1896, 0.8104, 0], ["H", "8c", 0, 0, 0.1165], ["H", "8f", 0.6874, 0.25, 0.125], ["H", "16g", 0.0664, 0.6258, 0.8276], ["C", "8c", 0, 0, 0.2061], ["C", "8c", 0, 0, 0.439], ["C", "16g", 0.0382, 0.5695, 0.8703], ["C", "16g", 0.0403, 0.5684, 0.9856], ["C", "16g", 0.0886, 0.64, 0.0449], ["O", "8f", 0.7512, 0.25, 0.125], ["O", "16g", 0.103, 0.7108, -0.0078], ["O", "16g", 0.1138, 0.6234, 0.1423]], "relaxed_in": "r²SCAN+rVV10", "starting_structure": "a measured one from the Crystallography Open Database"}, "values": {"electronic_permittivity": 2.15, "refractive_index": 1.47, "principal_refractive_indices": [1.409, 1.409, 1.572], "birefringence": 0.163, "reflectance_below_the_gap": 0.036, "electronic_polarisability_Å3_per_formula_unit": 45.5, "electronic_permittivity_tensor": [[1.99, 0, 0], [0, 1.99, 0], [0, 0, 2.47]], "born_charges_e": [{"site": "V", "mean": 3.58, "tensor": [[3.21, 0.15, -0.25], [0.15, 3.21, -0.25], [-0.31, -0.31, 4.32]]}, {"site": "H1", "mean": 0.15, "tensor": [[0.19, -0.06, 0], [-0.07, 0.17, 0], [0, 0, 0.1]]}, {"site": "H2", "mean": 0.32, "tensor": [[0.22, 0, 0], [0, 0.41, -0.02], [0, -0.04, 0.34]]}, {"site": "H3", "mean": 0.11, "tensor": [[0.11, -0.01, 0.07], [-0.01, 0.09, 0.11], [0.03, 0.13, 0.12]]}, {"site": "C1", "mean": -0.03, "tensor": [[-0.06, -0.13, 0], [0.03, 0.14, 0], [0, 0, -0.18]]}, {"site": "C2", "mean": 0.04, "tensor": [[-0.15, 0.2, 0], [0.16, -0.3, 0], [0, 0, 0.58]]}, {"site": "C3", "mean": -0.07, "tensor": [[-0.08, -0.03, 0.15], [0.02, -0.03, 0.19], [0.06, -0.12, -0.11]]}, {"site": "C4", "mean": -0.34, "tensor": [[-0.2, -0.24, -0.15], [-0.21, -0.42, -0.16], [-0.16, -0.08, -0.4]]}, {"site": "C5", "mean": 2.19, "tensor": [[1.05, 1.0, 0.85], [0.9, 2.58, -0.05], [0.97, -0.34, 2.94]]}, {"site": "O1", "mean": -1.34, "tensor": [[-0.9, 0, 0], [0, -1.21, -0.64], [0, -0.53, -1.9]]}, {"site": "O2", "mean": -1.58, "tensor": [[-1.0, -0.99, -0.02], [-0.97, -2.48, 0.33], [0.03, 0.61, -1.26]]}, {"site": "O3", "mean": -1.67, "tensor": [[-1.09, -0.45, -0.94], [-0.45, -0.99, -0.29], [-1.28, -0.37, -2.92]]}]}, "ground_state": {"method": "r²SCAN+rVV10", "program": "dft", "energy_above_hull_meV_per_atom": 175, "magnetic_order": "antiferromagnetic"}, "notes_on_the_results": {"notes": ["Where the gap without exact exchange is narrow or closed, as it is here, HSE06's electronic permittivity can be far off."]}, "run_times": {"this_property": ["HSE06 single point (72 atoms, 2×2×2 k-mesh, spin-polarised): 4.7 min on 16 vCPUs (Intel Xeon).", "HSE06 DFPT permittivity and Born charges with their ground state (72 atoms, 2×2×2 k-mesh, further k-points of its own for the field's response, spin-polarised): 37 min on 32 vCPUs (Intel Xeon).", "Together these used 21 vCPU-hours."]}}